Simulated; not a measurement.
{"formula": "Tl5I4Br", "space_group": "Immm", "property": "orbital make-up of the electronic states", "method": {"name": "r²SCAN+rVV10, with Löwdin's projections of the states", "program": "our DFT code", "known_error": "In our tests on 61 crystals, our DFT code and VASP agreed within 0.05 eV on a centre and 1 point on a share nine times in ten, but another choice of orbitals often changes a share by 10 to 60% of itself, and typically moves a centre by 0.1 eV, or by 0.3 for an early metal's d and 0.7 for a metal's p."}, "notes": ["Our DFT code projects the states on free atoms' orbitals, made orthogonal by Löwdin's method, and our own script averages over energy, so counts and shares are approximate.", "A shell's centre is the mean energy of the middle 80% of its filled states, over all its element's atoms, and its marks are the means around their 10% and 90% points. Its count includes its share of the bonds, so a formally empty shell has one too.", "Energies are from the valence-band top, and states are counted down to −17 eV. A shell may have gaps between its marks, so its centre is a mean and needn't be a level. Weight in a distant band can pull a mark far out, and the centre too.", "The shares of the highest filled and the lowest empty state are means over any states that are degenerate with them. Those within 0.3 eV can differ, since a flatter band nearby can outweigh that state.", "The rest of the states lies in shells that aren't named, such as most elements' outer s, or in no orbital, as between the atoms.", "These states are calculated without spin–orbit coupling, which would split Br 4p, I 5p and Tl 6p.", "The remaining notes are on the crystal's structure and ground state.", "Without spin–orbit coupling, the gap in r²SCAN+rVV10 of a halide of Tl or Pb is typically about 10% too narrow.", "With spin–orbit coupling a gap in r²SCAN+rVV10 is usually too narrow, so it needn't be nearer the real one than the gap without."], "values": {"filled_shells": {"Tl 6s": {"electrons_per_atom": 2.0, "centre_eV": -4.22, "lower_mark_eV": -5.3, "upper_mark_eV": -0.7}, "Tl 6p": {"electrons_per_atom": 0.9, "centre_eV": null, "lower_mark_eV": null, "upper_mark_eV": -1.2}, "I 5p": {"electrons_per_atom": 5.2, "centre_eV": -1.74, "lower_mark_eV": -3.7, "upper_mark_eV": -0.7}, "Br 4p": {"electrons_per_atom": 5.4, "centre_eV": -2.17, "lower_mark_eV": -3.9, "upper_mark_eV": -1.1}}, "shares_within_0.3_eV_of_the_valence_band_top_percent": {"I 5p": 56, "Tl 6s": 31, "Br 4p": 9, "Tl 6p": 3, "the rest": 1}, "shares_within_0.3_eV_of_the_conduction_band_bottom_percent": {"Tl 6p": 81, "I 5p": 2, "Tl 6s": 1, "Br 4p": 1, "the rest": 15}, "shares_of_the_highest_filled_state_percent": {"I 5p": 54, "Tl 6s": 34, "Br 4p": 12, "the rest": 1}, "shares_of_the_lowest_empty_state_percent": {"Tl 6p": 83, "Tl 6s": 1, "the rest": 16}}, "structure": {"cell": {"a": 4.879, "b": 6.888, "c": 24.24}, "sites": [["Tl", "2a", 0, 0, 0], ["Tl", "4i", 0, 0, 0.2036], ["Tl", "4i", 0, 0, 0.4084], ["I", "4j", 0.5, 0, 0.1015], ["I", "4j", 0.5, 0, 0.3056], ["Br", "2d", 0.5, 0, 0.5]], "relaxed_in": "r²SCAN+rVV10", "starting_structure": "a calculated one from the Alexandria database"}, "ground_state": {"method": "r²SCAN+rVV10", "program": "our DFT code", "energy_above_hull_meV_per_atom": 27, "magnetic_order": "none"}, "notes_on_the_results": {"notes": ["Part of Tl 6p lies far down, among the s bands, which pull its lower mark down to −12.3 eV, and can pull its centre too, which comes out at −3.61 eV, so neither is given as a value."]}, "run_times": {"this_property": ["Our DFT code, r²SCAN+rVV10 single point with density of states (10 atoms, 6×6×6 k-mesh, 12×12×12 k-mesh for the density of states): 82 s on 16 vCPUs (Intel Xeon)."]}}